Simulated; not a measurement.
{"formula": "Ti12IrIn3", "space_group": "P4/mmm", "property": "orbital make-up of the electronic states", "method": {"name": "r²SCAN, with Löwdin's projections of the states", "program": "our DFT code", "known_error": "In our tests on 61 crystals, our DFT code and VASP agreed within 0.05 eV on a centre and 1 point on a share nine times in ten, but another choice of orbitals often changes a share by 10 to 60% of itself, and typically moves a centre by 0.1 eV, or by 0.3 for an early metal's d and 0.7 for a metal's p."}, "notes": ["Our DFT code projects the states on free atoms' orbitals, made orthogonal by Löwdin's method, and our own script averages over energy, so counts and shares are approximate.", "A shell's centre is the mean energy of the middle 80% of its filled states, over all its element's atoms, and its marks are the means around their 10% and 90% points. Its count includes its share of the bonds, so a formally empty shell has one too.", "Energies are from the Fermi level, and states are counted down to −12 eV, or −17 for Ti 3d, In 5s and In 5p. A shell may have gaps between its marks, so its centre is a mean and needn't be a level. Weight in a distant band can pull a mark far out, and the centre too.", "Densities of states are of both spins, and are converged to about 5%, except beside narrow peaks and in dips. Those at the Fermi level are averaged over about 0.1 eV, so beside a steep edge they take in its tail.", "The rest of the states lies in shells that aren't named, such as most elements' outer s, or in no orbital, as between the atoms. Most metals' empty p shells aren't projected on, so their neighbours' counts and shares take in part of that weight.", "These states are calculated without spin–orbit coupling, which would split In 5p and Ir 5d.", "The remaining notes are on the crystal's structure and ground state.", "r²SCAN can give a metal moments that are too large, or that the real one lacks, and can choose the wrong order."], "caution": "The crystal's structure or ground state is in some doubt; see the notes after the results.", "values": {"filled_shells": {"Ti 3d": {"electrons_per_atom": 2.9, "centre_eV": -1.5, "lower_mark_eV": -3.6, "upper_mark_eV": -0.3}, "Ir 5d": {"electrons_per_atom": 7.9, "centre_eV": -3.54, "lower_mark_eV": -4.2, "upper_mark_eV": -2.1}, "In 5s": {"electrons_per_atom": 1.2, "centre_eV": -6.37, "lower_mark_eV": -7.6, "upper_mark_eV": -3.6}, "In 5p": {"electrons_per_atom": 2.9, "centre_eV": -2.46, "lower_mark_eV": -4.7, "upper_mark_eV": -0.9}}, "states_at_the_fermi_level_per_eV_per_atom": 0.76, "mean_states_per_eV_per_atom_in_ranges_from_the_fermi_level": {"−1.5 to 0 eV": 0.99, "−0.3 to 0 eV": 0.79, "0 to 0.3 eV": 0.86, "0 to 1.5 eV": 1.17}, "shares_at_the_fermi_level_percent": {"Ti 3d": 84, "In 5p": 4, "Ir 5d": 2, "the rest": 9}, "states_at_the_fermi_level_per_eV_per_atom_of_its_element": {"Ti 3d": 0.86, "Ir 5d": 0.25, "In 5s": 0.014, "In 5p": 0.17}}, "structure": {"cell": {"a": 4.321, "c": 15.362}, "sites": [["Ti", "1a", 0, 0, 0], ["Ti", "1b", 0, 0, 0.5], ["Ti", "2g", 0, 0, 0.2344], ["Ti", "4i", 0, 0.5, 0.1069], ["Ti", "4i", 0, 0.5, 0.3679], ["Ir", "1c", 0.5, 0.5, 0], ["In", "1d", 0.5, 0.5, 0.5], ["In", "2h", 0.5, 0.5, 0.2391]], "relaxed_in": "r²SCAN", "starting_structure": "a calculated one from the Alexandria database"}, "ground_state": {"method": "r²SCAN", "program": "our DFT code", "energy_above_hull_meV_per_atom": 34, "magnetic_order": "ferromagnetic", "kind_of_order_is_decided_in_this_method": false}, "notes_on_the_results": {"notes": ["Within 1.5 eV of the Fermi level the density of states, per eV and atom and averaged over about 0.1 eV, is highest (1.56) at +1.35 eV. Within 1.5 eV of the Fermi level it is lowest (0.67) at −0.40 eV.", "The remaining notes are on the crystal's structure and ground state.", "The magnetic order is undecided, since the lowest states are too close to rank with confidence."]}, "run_times": {"this_property": ["Our DFT code, r²SCAN single point with density of states (16 atoms, 192 k-points, 1,125-point k-mesh for the density of states, spin-polarised): 51 s on 16 vCPUs (AMD EPYC)."]}}